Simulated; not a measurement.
{"formula": "Co2Ni5Pd5", "space_group": "C2/m", "property": "magnetic moments under pressure", "method": {"name": "r²SCAN, from cells of slightly less and more volume with the shape and atoms relaxed, at 0 K", "program": "dft", "known_error": "In our tests of r²SCAN on three strongly magnetic metals, the net moment's fall with pressure was within 12% of the measured one in two of them, but three times too small in YFe₂, and in 29 crystals whose d ln m/d ln V was 1 or more, another meta-GGA found no magnetic order in half, and typically differed by a factor of two in the rest."}, "notes": ["The remaining notes are on the crystal's structure and ground state.", "r²SCAN puts the magnetic metals Cr, Fe and Co too low in energy beside many of their compounds, so one that has been made can seem unstable, most of all where that element is among its competing phases.", "r²SCAN can give a metal moments that are too large, or that the real one lacks, and can choose the wrong order."], "caution": "Some of these results are doubtful; see the notes after them.", "values": {"log_moment_slope_with_log_volume": 0.46, "hydrostatic_bulk_modulus_GPa": 190}, "structure": {"cell": {"a": 11.277, "b": 3.584, "c": 8.377, "beta": 116.96}, "sites": [["Co", "4i", 0.3284, 0, 0.0029], ["Ni", "2a", 0, 0, 0], ["Ni", "4i", 0.088, 0, 0.7648], ["Ni", "4i", 0.1692, 0, 0.4986], ["Pd", "2d", 0, 0.5, 0.5], ["Pd", "4i", 0.2517, 0, 0.2465], ["Pd", "4i", 0.4237, 0, 0.7572]], "relaxed_in": "r²SCAN", "starting_structure": "a calculated one from the Alexandria database"}, "ground_state": {"method": "r²SCAN", "program": "dft", "energy_above_hull_meV_per_atom": 56, "magnetic_order": "ferromagnetic"}, "notes_on_the_results": {"notes": ["With 2% less and more volume (steps of 0.02 in ln V), and the shape and atoms relaxed, in the same magnetic order, the pressure changes by +4.02 and −3.58 GPa, which is a bulk modulus of 190 GPa. Each 1% of volume changes a by 0.42%, b by 0.20% and c by 0.39%, and the angles too.", "The integral of the spin density's size, which is 0.94 μB per atom, changes by −0.96% when squeezed and by +0.90% when stretched, so d ln m/d ln V is 0.46. The net moment changes by −0.085 and +0.086 μB per formula unit.", "Its elastic constants didn't settle whether the structure is mechanically stable, and these results are for it with its symmetry kept."]}, "run_times": {"this_property": ["r²SCAN relaxation in a fixed cell, 7 runs (12 atoms, 735 k-points, spin-polarised): from 38 s (1 step) to 2.9 min (3 steps) on 16 vCPUs, summing to 14 min."]}}